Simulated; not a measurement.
{"formula": "Nb2Se3S", "space_group": "P3m1", "property": "optical response and colour of a metal", "method": {"name": "r²SCAN+rVV10", "program": "dft", "known_error": "In our tests on 21 metals, its reflectance near 633 nm missed the measured one by 4 percentage points in the median, but by 19 to 28 in copper, TiN and AuAl₂, and in an earlier test by 38 in VN."}, "notes": ["The spectrum is that of independent particles, without local fields or spin–orbit coupling. The free electrons' damping isn't calculated, but taken as 0.1 eV. The transitions between bands are smeared by 0.1 eV, and their lifetimes, which would smooth peaks and dips, are left out.", "A reflectance is a flat surface's at normal incidence, and the colour is that of its mirror reflection in daylight. They and ε are means over polarisations. The film is free-standing and has that mean ε, and the sunlight is AM1.5G. The sphere is far smaller than the wavelength, and a value for a range is a mean over photon energy. The dip is the lowest clear local minimum from 390 to 750 nm, and its place is only rough.", "These are the figures of the magnetic order that is given, and can change much with that order. The plasma energy and colour can be far off if the moments are false. Local fields would change ε most for light polarised perpendicular to its layers.", "The lowest plasmon is taken as the first energy at which ε₁ rises through zero with an ε₂ under 2, or under 5 if that zero is sharp. The strongest peak of energy loss can lie far higher.", "The remaining notes are on the crystal's structure and ground state.", "r²SCAN+rVV10 can give a metal moments that are too large, or that the real one lacks, and can choose the wrong order."], "caution": "The crystal's structure or ground state is in some doubt; see the notes after the results.", "values": {"unscreened_plasma_energy_of_free_electrons_eV": 1.57, "least_unscreened_plasma_energy_over_polarisations_eV": 1.24, "polarisation_of_plasmon_and_onset": "across c", "lowest_plasmon_eV": 0.47, "interband_onset_eV": null, "width_of_clear_window_above_plasmon_eV": 0.5, "reflectance_percent": {"450 nm": 40, "550 nm": 34, "633 nm": 32, "650 nm": 32}, "permittivity_at_633_nm": {"ε1": 10, "ε2": 5.7}, "dip_in_reflectance": {"wavelength_nm": 620, "reflectance_percent": 31}, "interband_ε2": {"0.5 eV": 0.4, "0.75 eV": 0.83, "1 eV": 4.6, "1.25 eV": 6.0, "1.5 eV": 6.6, "2 eV": 5.5, "3 eV": 9.3, "5 eV": 11}, "colour_CIELAB": {"L*": 65, "a*": -1, "b*": -7, "C*": 7}, "sunlight_absorbed_by_an_opaque_piece_percent": 66, "daylight_through_a_10_nm_film_percent": 47, "width_of_hyperbolic_range_eV": 0.0, "absorption_of_a_small_sphere_in_water_um2_per_um3": {"400 to 700 nm": 7.3, "700 to 1350 nm": 3.3}, "mean_interband_ε2_from_800_to_2500_nm": 3.7}, "structure": {"cell": {"a": 3.442, "c": 12.649}, "sites": [["Nb", "1a", 0, 0, 0], ["Nb", "1a", 0, 0, 0.4854], ["Se", "1b", "1/3", "2/3", 0.1325], ["Se", "1b", "1/3", "2/3", 0.8673], ["Se", "1c", "2/3", "1/3", 0.6202], ["S", "1c", "2/3", "1/3", 0.3674]], "relaxed_in": "r²SCAN+rVV10", "starting_structure": "a calculated one from the Open Quantum Materials Database"}, "ground_state": {"method": "r²SCAN+rVV10", "program": "dft", "energy_above_hull_meV_per_atom": 8, "magnetic_order": "ferromagnetic", "kind_of_order_is_decided_in_this_method": false}, "notes_on_the_results": {"notes": ["The free electrons' plasma energy is 1.57 eV (1.7 across c and 1.2 along c). The plasmon is given for light polarised across c, where the crystal conducts best. With the transitions between bands, the lowest plasmon lies at 0.47 eV, where that polarisation's ε₁ rises through zero and ε₂, with the free electrons' part, is 3.1. With such a loss a zero counts only if its width is under a fifth of its energy, and this one's width is 0.09 eV, which depends on the assumed damping. By axis, the lowest plasmons are: 0.47 eV across c and none under 8 eV (a zero at 0.40 eV is too damped) along c.", "Up to 8 eV, the mean ε₂ of the transitions between bands has local peaks of 7.7 at 1.6 eV, 12 at 2.8 eV and 16 at 4.2 eV. For light polarised across c, the ε₂ of the transitions between bands is already over 1 at 0.3 eV, the lowest energy that is looked at, so no onset is given. But it falls under 1 higher up. Counting only energies below 5 eV, it stays there longest from 0.41 eV, and that stretch ends at 0.97 eV. It stays under 1 from the plasmon up to 0.97 eV, which is a clear window of 0.50 eV.", "At 633 nm, by axis, ε is 11 + 7.9i across c and 8.4 + 1.3i along c. Depending on the polarisation, it reflects 35% across c and 24% along c, a contrast of 11 points.", "Between 0.5 and 5 eV, a small sphere of it in water absorbs with its most prominent peak at 3.08 eV, where its cross-section for each volume is 17 μm² per μm³ and ε is 4.0 + 9.3i for the polarisation that absorbs most. By 5 eV that cross-section has risen further, to 36. The sphere's plasmon needs ε₁ near −3.5 and a small ε₂.", "From 7.14 eV to 8 eV, the highest that is looked at, ε₁ is negative for one polarisation and positive for another, and that is the widest of several such stretches. But to count as hyperbolic it has to be larger in size than ε₂ in both, and no such range is 0.05 eV wide. Within that stretch it comes nearest at 7.84 eV, where ε is −0.63 + 2.8i across c and 1.1 + 5.0i along c.", "The remaining notes are on the crystal's structure and ground state.", "The magnetic order is undecided, since the lowest states are too close to rank with confidence."]}, "run_times": {"this_property": ["r²SCAN+rVV10 single point with independent-particle optics (6 atoms, 1,024 k-points, 89 bands, k·p interpolation between the k-points, spin-polarised): 54 s on 16 vCPUs (AMD EPYC)."]}}